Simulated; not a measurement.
{"formula": "PtAs2", "space_group": "Pa-3", "property": "large polarons", "method": {"name": "r²SCAN, by Fröhlich's model and Feynman's solution of it, from the band masses, the Born charges and the vibrations at Γ", "program": "dft", "known_error": "In our tests on six simple semiconductors and halides, the electrons' coupling lay within 20% of the value that follows from measurements in five (listed by Devreese, arXiv:cond-mat/0004497) and was half of it in CuCl (whose measured phonon we took from memory), and holes, edges of d or f bands and compounds of Pb, Bi or Po weren't tested."}, "notes": ["Spin–orbit coupling is left out. Where the edge is made of the p, d or f levels of Pt or As, it can change a mass severalfold, and the other values change with the mass.", "Masses are in electron masses, at the polar phonons' energy from each band edge, and α is the Fröhlich coupling. The model leaves out short-range forces, which can trap a carrier whatever its α.", "Here k is in the reciprocal vectors of the cell that is given."], "caution": "Some of these results are doubtful; see the notes after them.", "structure": {"cell": {"a": 6.009}, "sites": [["Pt", "4a", 0, 0, 0], ["As", "8c", 0.384, 0.384, 0.384]], "relaxed_in": "r²SCAN", "starting_structure": "a measured one from the Crystallography Open Database"}, "values": {"electron_frohlich_coupling": 0.051, "electron_polaron_binding_meV": 1.3, "electron_polaron_mass_m_e": 0.14, "hole_frohlich_coupling": 0.065, "hole_polaron_binding_meV": 1.7, "hole_polaron_mass_m_e": 0.21, "mean_longitudinal_polar_phonon_meV": 26}, "ground_state": {"method": "r²SCAN", "program": "dft", "energy_above_hull_meV_per_atom": 0, "magnetic_order": "none"}, "notes_on_the_results": {"notes": ["ε∞ is 23.55 and ε₀ is 27.3, and 1/ε∞ − 1/ε₀, as a mean over directions, is 0.00588. The longitudinal polar modes that screen most lie between 14 and 31 meV.", "Electrons, at R: the conductivity mass is 0.14, and α uses ⟨√m⟩² = 0.14, over 4 bands. Summed over the polar modes, α is 0.05, and with a mean phonon of 26 meV the length √(ħ/2mω) is 32.4 Å. The polaron is bound by 1.3 meV, and its mass is 0.14. By direction and band, the masses run from about 0.082 to 0.55 or more, so one mass stands for them only roughly.", "Holes, at a point near k = (0.37, 0.37, 0): the conductivity mass is 0.21, and α uses ⟨√m⟩² = 0.22. Summed over the polar modes, α is 0.06, and with a mean phonon of 26 meV the length √(ħ/2mω) is 25.7 Å. The polaron is bound by 1.7 meV, and its mass is 0.21. By direction and band, the masses run from about 0.13 to 0.48 or more, so one mass stands for them only roughly.", "With so narrow a calculated gap, ε∞ and a light band's mass can be far off, and the polarons' values with them.", "The remaining notes are on the crystal's structure and ground state.", "In r²SCAN, a gap as narrow as this crystal's is often half the real one, or less."]}, "run_times": {"this_property": ["r²SCAN DFPT Γ-point phonons, permittivity and Born charges with their ground state (12 atoms, 5×5×5 k-mesh, 5×5×5 k-mesh for the density and further k-points of its own for the field's response): 61 s on 16 vCPUs (Intel Xeon).", "r²SCAN single point with band energies, 2 runs (12 atoms, 5×5×5 k-mesh): 5 s (bands at 1 k-point) and 12 s (bands at 56 k-points) on 4 vCPUs (AMD EPYC).", "r²SCAN single point with band energies (12 atoms, 5×5×5 k-mesh, bands at 197 k-points): 10 s on 16 vCPUs (AMD EPYC).", "Together these used 20 vCPU-minutes."]}}